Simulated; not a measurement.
{"formula": "Na3Ce2InS6", "space_group": "C2/m", "property": "Bader charges", "method": {"name": "r²SCAN, with Bader's analysis of the density", "program": "our DFT code", "known_error": "In our tests on over 100 crystals, our DFT code's and VASP's mean charges of an element differed by 0.01 e in the median, and by about 0.3 e at most, in perchlorates, where our DFT code's match a calculation with all the electrons."}, "notes": ["A Bader charge is not an oxidation state: in a salt it's usually smaller, and in an alloy it also counts how the atoms share the space.", "Our own script averages the atoms' charges, and gives any maximum of the density on a bond between two like atoms of a non-metal or metalloid to those atoms.", "The remaining notes are on the crystal's structure and ground state.", "r²SCAN leaves the 4f electron of trivalent Ce at the Fermi level, which can make an insulator a metal. A partly filled 4f shell has several states in r²SCAN, and a calculation can end in one that is up to 0.1 eV per atom above the lowest.", "Beside the open 4f shell of trivalent Ce, Eu or Yb, the gap in r²SCAN usually opens at the 4f levels, and was 4 to 8 times too narrow in our tests on five oxides.", "r²SCAN can choose the wrong magnetic order, or give one to a crystal that really has none."], "caution": "The crystal's structure or ground state is in some doubt; see the notes after the results.", "structure": {"cell": {"a": 7.004, "b": 12.147, "c": 7.075, "beta": 109.26}, "sites": [["Na", "2a", 0, 0, 0], ["Na", "4g", 0, 0.3359, 0], ["Ce", "4h", 0, 0.1671, 0.5], ["In", "2d", 0, 0.5, 0.5], ["S", "4i", 0.2614, 0, 0.7287], ["S", "8j", 0.2359, 0.342, 0.7334]], "relaxed_in": "r²SCAN", "starting_structure": "a calculated one from the Alexandria database"}, "values": {"mean_charges_e": {"Na": 0.87, "Ce": 1.88, "In": 1.44, "S": -1.3}, "mean_basin_volumes_Å3": {"Na": 9.6, "Ce": 20.2, "In": 15.8, "S": 33.2}}, "ground_state": {"method": "r²SCAN", "program": "our DFT code", "energy_above_hull_meV_per_atom": 36, "magnetic_order": "antiferromagnetic", "kind_of_order_is_decided_in_this_method": false}, "notes_on_the_results": {"notes": ["The remaining notes are on the crystal's structure and ground state.", "The magnetic order is undecided, since the states that were compared may fill their orbitals differently."]}, "run_times": {"this_property": ["Our DFT code, r²SCAN single point with Bader charges (12 atoms, 135 k-points, spin-polarised): 73 s on 16 vCPUs (Intel Xeon)."]}}